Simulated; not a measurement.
{"film": "hydrogenated amorphous silicon carbonitride (SiCN:H) with 39% H", "gas": "H₂O", "method": "Plane-wave PAW DFT in VASP 6.6.1, at Γ, in fixed periodic cells with one neutral molecule or atom of the gas. The learned potential PET-MAD-S 1.6, with D3, proposed the sites and paths, and chose the optimiser's steps. Any structure here was then relaxed on r²SCAN+rVV10's own forces, with a cutoff of 400 eV and VASP's standard PAW datasets for most non-metals. Those settings also gave the vibrations, and leave multiple bonds such as N₂'s about 1% too long. Energies are single points at those structures, with more accurate datasets and a cutoff of 600 eV, in r²SCAN+rVV10, rev-vdW-DF2, PBE0-D3(BJ) and r²SCAN. The last lacks long-range dispersion, and any of them may prefer another site or path than the first's. Spin is assumed to be absent. Energies have no zero-point or thermal term, unless they say so.", "cells": "The film is modelled by 5 periodic cells, with no surface, which were chosen from 12 for a low energy and a wide gap. Each was built from chosen groups, with no dangling bond, by Wooten, Winer and Weaire's bond switching on our own rough springs, at a chosen 1.9 g/cm³, so its chemistry is assumed, and a deposited film has more defects. The learned potential PET-MAD-S 1.6 then relaxed each, with or without a brief anneal, and kept whichever of 50 or more local disturbances lowered it, and r²SCAN+rVV10 relaxed it to zero stress. This case tried 5 of them, with their atoms relaxed again in VASP.", "check_against_measurements": "This case has no verdict of its own. r²SCAN+rVV10's medians, with zero-point energy, were compared with measurements by marks that were set beforehand. Plain, melt-quenched amorphous SiO₂ passes, against silica glass. For He, Ne, H₂, O₂, Ar and N₂ the barriers to diffusion are off by 0.11 eV (14%) on average, and the permeabilities, at 200 to 1,000 °C, by a factor of 5. With Kr too, the permeabilities' activation energies are off by 0.16 eV (19%). Ar's barriers are too high, and O₂'s and N₂'s too low. SiO₂ of ordinary density that was built by bond switching is too open: its permeabilities are about 30 times too high, and their activation energies just miss their mark of 25%. A looser set of four barriers to diffusion, whose real films may differ from these cells, is off by 44%, and misses its mark of 35%. He's in amorphous ZrSiO₄ is within 1%, and water's is too low by under 10% in SiO₂ and by about a quarter in porous SiCOH, but H₂'s in hydrogenated carbon is six times too high. Against membranes that probably have pores or defects, with no mark, the activation energies of He and H₂ in SiC:H are six to eight times too high, and in the most methylated SiCOH, He's is about 20% too high and CO₂'s a third of the measured one. So a deposited film may pass a gas far more easily than these cells do.", "known_errors": "These are of the barrier to permeation in r²SCAN+rVV10, with percentages of the values' mean size. A case's cells scatter by 0.42 eV (37%) on average, as a standard deviation, so a median of five is itself rough. In cells of 22 films, nearly all of light elements, eight k-points or single points in a second code (our DFT code) each moved it by under 0.01 eV (under 1%) on average. Relaxing at the final settings moved it by 0.02 eV (1%), mostly through one cell that fell by a fifth. In the learned potential, eight copies of the cell with one molecule lowered it by 0.04 eV (3%) on average, and by up to 0.12 eV, in the 20 that converged. A harder search from another seed gave the same value, to 0.03 eV, in 24 of 28 cells, a lower one in two, a higher one in one, and no path in one. ", "film_alone": {"atoms_in_a_cell": {"Si": 36, "N": 22, "C": 28, "H": 54}, "density_g_per_cm3": 1.9, "median_gap_at_Γ_eV": {"r²SCAN+rVV10": 3.89, "rev-vdW-DF2": 3.31, "PBE0-D3(BJ)": 5.46, "r²SCAN": 3.99}}, "definitions": "A cell's path is the lowest that was found on which the gas can go on without end, in any one direction, through the periodic film. A window is a narrow place between two voids, and a top is a maximum of the energy along a path. The barrier to permeation is the highest top's energy minus the free gas's, and is negative where the whole path lies below that. The barrier to diffusion is that top's energy minus the cell's lowest site's, for a gas that has come to equilibrium among the sites. The gas has to stay whole, with no new covalent bond, though it may bind to a metal's ion, and H₂O, NH₃, HF and H₂ to any cation. Nothing here includes pinholes, cracks, grain boundaries, pores wider than a cell or transport after a reaction, any of which can carry far more in a real film. The potential searched the windows, dropping any hop in which the gas reacts, and it alone shows that a path joins up. DFT converged those of its tops that could be the highest, and their rivals, and then relaxed to both sides of the highest. A ring is a loop of the film's bonds at that top. The gas is followed in straight lines from the top to the minima on both sides, and may cross the smallest ring well before or after the top, which counts only if that ring is still whole. A larger ring is also named if one was found around the gas at the top. A top's lowest vibration is taken for the one along the path, and is left out. The gas's vibrations are harmonic, with the film held. One whose force constant is negative or under 0.05 eV/Å² is listed as soft, and is raised to that wherever it's used. The film's strain energy is that of its atoms as they stand, with the gas taken away, minus the relaxed film's. Two of the film's atoms count as bonded up to 0.33 Å beyond their covalent radii's sum, but not a metal to a metal, Si or Ge, nor two cations that only share an edge. A bond is listed as broken or made only if their distance also changes by more than 0.5 Å.", "cells_with_a_value": 5, "doubts": ["Some of these results are doubtful; see the notes after them."], "median_barrier_to_permeation_eV": {"r²SCAN+rVV10": -0.02, "rev-vdW-DF2": 0.09, "PBE0-D3(BJ)": 0.01, "r²SCAN": 0.17}, "methods_with_dispersion_agree_on_that": {"on_the_sign": false, "spread_eV": 0.11}, "median_barrier_to_diffusion_eV": {"r²SCAN+rVV10": 0.64, "rev-vdW-DF2": 0.68, "PBE0-D3(BJ)": 0.65, "r²SCAN": 0.65}, "r²SCAN+rVV10's_medians_with_the_gas's_zero-point_energy_eV": {"permeation": 0.06, "diffusion": 0.63}, "rough_permeability": {"about": "By transition-state theory at each cell's highest top alone: (kT/h) × (q_top/q_gas) × exp(−E/kT) × L²/(3V) ÷ RT. E is the barrier to permeation with no zero-point energy, L the path's repeat and V the cell's volume. q_top is the partition function of the gas's vibrations there, less the lowest, and q_gas the free ideal gas's in a unit volume, both from the bottoms of their wells. Every method takes r²SCAN+rVV10's vibrations. For a dilute gas, the flux through a film is this times the difference in pressure, divided by the thickness. It leaves out other paths and tops, tunnelling, the film's own motion and any change in the film on heating. It's therefore uncertain by a power of ten at best, and by many where the barrier is high, the film is cold or the cells differ. At 25 °C the median cell's lowest site would be half full at about 1e3 Pa, above which the gas isn't dilute and this may not hold.", "median_log10_of_mol_per_m_s_Pa": {"25 °C": {"r²SCAN+rVV10": -15.9, "rev-vdW-DF2": -17.8, "PBE0-D3(BJ)": -16.5, "r²SCAN": -19.1}, "200 °C": {"r²SCAN+rVV10": -15.6, "rev-vdW-DF2": -16.8, "PBE0-D3(BJ)": -15.9, "r²SCAN": -17.6}, "400 °C": {"r²SCAN+rVV10": -15.3, "rev-vdW-DF2": -16.2, "PBE0-D3(BJ)": -15.6, "r²SCAN": -16.7}}, "r²SCAN+rVV10's_in_each_cell": {"25 °C": [-12.5, -18.2, -15.9, -12.5, -30.0], "200 °C": [-13.3, -16.9, -15.6, -13.4, -24.7], "400 °C": [-13.6, -16.1, -15.3, -13.8, -21.9]}}, "by_cell": {"cell 1": {"search": "The potential tried 71 windows and relaxed 17 hops among 67 sites, in 17,156 force calls. The path repeats after 11.6 Å. DFT was run at 1 of its 5 tops, and at 0 of rival paths.", "highest_top": {"energy_above_the_free_gas_eV": {"r²SCAN+rVV10": -0.19, "rev-vdW-DF2": -0.1, "PBE0-D3(BJ)": -0.14, "r²SCAN": -0.03}, "r²SCAN+rVV10": {"it_is": "a converged saddle", "zero-point_energy_above_the_free_gas's_eV": 0.07, "gas's_wavenumbers_per_cm": [130, 170, 210, 320, 380, 1580, 3750, 3860], "gas's_bonds_Å": [0.965, 0.968], "nearest_contacts_Å": "H···H 1.92, H···H 1.98, O···H 2.22, H···H 2.34, H···H 2.40, H···C 2.48", "gas's_Bader_charge": -0.03, "from_its_centre_to_the_untouched_film's_nearest_atom_Å": 2.0, "film's_largest_move_Å": "H 0.29", "film's_strain_energy_eV": 0.08, "film's_bonds_changed": "none", "gas's_atoms_from_its_centre_Å": "O -0.02 0.06 -0.01; H 0.71 -0.26 0.54; H -0.40 -0.73 -0.41", "film's_atoms_within_4_Å_of_that_centre": "H -1.91 1.18 0.32; H 1.64 -1.84 -0.03; H -1.60 -0.58 -1.97; H 1.26 2.25 0.41; H 2.45 1.27 -0.44; H 0.61 -2.48 1.28; C 2.29 1.89 0.45; H -0.28 1.68 -2.48; H 2.40 1.25 1.33; C -2.57 1.49 -0.49; C 1.59 -2.56 0.79; Si -2.94 -0.01 -1.61; H -1.74 -2.91 -0.70; H 2.37 -2.31 1.51; H -3.00 -1.44 1.78; N -0.90 2.43 -2.80; Si -1.85 3.02 -1.42; H -3.52 1.84 -0.06"}}, "barrier_to_diffusion_eV": {"r²SCAN+rVV10": 0.28, "rev-vdW-DF2": 0.33, "PBE0-D3(BJ)": 0.3, "r²SCAN": 0.29}, "the_step_across_that_top_in_r²SCAN+rVV10": {"gas's_move_Å": 5.2, "film's_largest_move_Å": 0.3, "smallest_ring_found_that_the_gas_passes_through": "Si₁₂C₆N₆", "top_above_the_minima_on_its_two_sides,_at_the_relaxations'_settings_eV": [0.25, 0.23]}}, "cell 2": {"search": "The potential tried 71 windows and relaxed 24 hops among 41 sites, in 23,124 force calls. The path repeats after 11.3 Å. DFT was run at 1 of its 9 tops, and at 2 of rival paths.", "highest_top": {"energy_above_the_free_gas_eV": {"r²SCAN+rVV10": 0.14, "rev-vdW-DF2": 0.28, "PBE0-D3(BJ)": 0.18, "r²SCAN": 0.31}, "r²SCAN+rVV10": {"it_is": "a converged saddle", "zero-point_energy_above_the_free_gas's_eV": 0.07, "gas's_wavenumbers_per_cm": [110, 200, 240, 300, 310, 1600, 3770, 3860], "gas's_bonds_Å": [0.965, 0.966], "nearest_contacts_Å": "H···H 1.95, H···H 2.00, H···H 2.04, H···H 2.07, O···H 2.08, H···C 2.18", "gas's_Bader_charge": -0.02, "from_its_centre_to_the_untouched_film's_nearest_atom_Å": 1.92, "film's_largest_move_Å": "H 0.84", "film's_strain_energy_eV": 0.22, "film's_bonds_changed": "none", "gas's_atoms_from_its_centre_Å": "O 0.01 -0.06 0.02; H 0.46 0.74 0.31; H -0.61 0.24 -0.65", "film's_atoms_within_4_Å_of_that_centre": "H 0.14 -1.15 1.79; H -1.73 -1.52 0.36; H 0.76 2.03 -1.18; H 0.44 0.74 -2.36; H -0.54 -2.45 -0.46; H 0.02 2.04 1.70; H 1.34 0.95 2.14; C -1.62 -2.36 -0.33; C 0.49 1.82 -2.21; C 1.08 2.00 1.98; H 1.66 2.38 1.14; C -0.09 -1.60 2.75; H -1.43 -1.12 -2.77; H -1.14 -1.38 2.99; H -2.21 1.90 -1.93; Si -2.42 -1.85 -1.91; H 1.86 -3.07 0.23; H 2.70 -1.04 2.34; H 0.52 -1.12 3.53; H 1.30 2.17 -2.86; H -3.47 -0.86 -1.53; Si -1.15 2.54 -2.76"}}, "barrier_to_diffusion_eV": {"r²SCAN+rVV10": 0.73, "rev-vdW-DF2": 0.82, "PBE0-D3(BJ)": 0.72, "r²SCAN": 0.71}, "the_step_across_that_top_in_r²SCAN+rVV10": {"gas's_move_Å": 5.2, "film's_largest_move_Å": 0.7, "smallest_ring_found_that_the_gas_passes_through": "Si₁₃C₁₀N₃", "top_above_the_minima_on_its_two_sides,_at_the_relaxations'_settings_eV": [0.54, 0.66]}}, "cell 3": {"search": "The potential tried 71 windows and relaxed 41 hops among 38 sites, in 32,160 force calls. The path repeats after 11.1 Å. DFT was run at 1 of its 10 tops, and at 1 of rival paths.", "highest_top": {"energy_above_the_free_gas_eV": {"r²SCAN+rVV10": -0.02, "rev-vdW-DF2": 0.09, "PBE0-D3(BJ)": 0.01, "r²SCAN": 0.17}, "r²SCAN+rVV10": {"it_is": "a converged saddle", "zero-point_energy_above_the_free_gas's_eV": 0.08, "gas's_wavenumbers_per_cm": [170, 200, 310, 340, 400, 1580, 3720, 3840], "gas's_bonds_Å": [0.966, 0.969], "nearest_contacts_Å": "H···H 1.90, H···H 2.01, H···H 2.11, O···H 2.12, H···H 2.14, H···C 2.23", "gas's_Bader_charge": -0.03, "from_its_centre_to_the_untouched_film's_nearest_atom_Å": 1.94, "film's_largest_move_Å": "H 0.53", "film's_strain_energy_eV": 0.15, "film's_bonds_changed": "none", "gas's_atoms_from_its_centre_Å": "O -0.04 -0.02 -0.05; H 0.19 -0.47 0.78; H 0.47 0.80 -0.04", "film's_atoms_within_4_Å_of_that_centre": "H -1.70 0.59 1.13; H -0.20 1.42 -1.71; H -0.55 -2.35 0.82; H 2.23 -0.23 1.36; H 2.63 -0.51 -0.34; C 2.73 -0.93 0.67; C 0.23 -2.55 1.56; H 0.14 -1.83 2.39; C -2.55 0.37 1.79; H -2.09 -2.25 -1.16; Si -1.28 2.41 -1.87; H -2.62 -0.72 1.89; Si 1.94 -2.63 0.78; H -2.87 0.73 -1.59; H -1.31 -0.28 -3.17; N -1.35 3.31 -0.28; H -0.68 -2.98 -1.95; H 2.56 1.87 -2.08; N 1.58 3.39 0.65; H 1.80 -2.97 -1.60; N -2.75 1.57 -2.16; H 0.29 2.14 3.26; C -1.77 -2.92 -1.97"}}, "barrier_to_diffusion_eV": {"r²SCAN+rVV10": 0.64, "rev-vdW-DF2": 0.68, "PBE0-D3(BJ)": 0.65, "r²SCAN": 0.65}, "the_step_across_that_top_in_r²SCAN+rVV10": {"gas's_move_Å": 4.2, "film's_largest_move_Å": 0.4, "smallest_ring_found_that_the_gas_passes_through": "Si₁₃C₆N₇", "top_above_the_minima_on_its_two_sides,_at_the_relaxations'_settings_eV": [0.23, 0.45]}}, "cell 4": {"search": "The potential tried 72 windows and relaxed 49 hops among 45 sites, in 36,968 force calls. The path repeats after 11.6 Å. DFT was run at 3 of its 7 tops, and at 4 of rival paths. It found a dip beside the highest, and so searched on beyond that.", "highest_top": {"energy_above_the_free_gas_eV": {"r²SCAN+rVV10": -0.2, "rev-vdW-DF2": -0.09, "PBE0-D3(BJ)": -0.16, "r²SCAN": -0.02}, "r²SCAN+rVV10": {"zero-point_energy_above_the_free_gas's_eV": 0.07, "gas's_wavenumbers_per_cm": [150, 210, 240, 320, 470, 1600, 3580, 3800], "gas's_bonds_Å": [0.967, 0.975], "nearest_contacts_Å": "H···H 1.46, H···H 1.84, O···H 2.22, O···H 2.30, O···H 2.42, H···H 2.43", "gas's_Bader_charge": -0.04, "from_its_centre_to_the_untouched_film's_nearest_atom_Å": 2.03, "film's_largest_move_Å": "H 0.42", "film's_strain_energy_eV": 0.12, "film's_bonds_changed": "none", "gas's_atoms_from_its_centre_Å": "O -0.04 -0.04 0.02; H 0.89 0.06 0.27; H -0.18 0.62 -0.67", "film's_atoms_within_4_Å_of_that_centre": "H -1.96 1.01 -0.39; H -2.07 -0.92 0.21; H 0.35 -2.25 -0.47; H 2.11 0.78 0.63; H -0.68 0.08 2.35; H 1.13 2.66 -0.56; H 1.45 0.78 2.53; H 0.47 -2.09 2.26; C -2.32 1.94 -0.84; C -3.04 -0.79 0.70; C 0.97 -3.12 -0.21; H 0.68 2.41 -2.26; N -1.40 0.01 3.07; C 0.58 3.09 -1.40; Si 3.50 0.29 0.45; N 1.47 -2.10 2.46; Si -2.90 0.28 2.27; Si -1.19 3.41 -0.93; Si 2.28 -2.77 1.08; H 3.08 1.45 -1.72; H -3.31 -1.79 1.08; C 3.56 -1.59 0.34; H 1.45 -3.47 -1.13; H 0.31 -3.93 0.13; N -2.81 2.01 1.91; H -1.35 1.23 -3.51"}}, "barrier_to_diffusion_eV": {"r²SCAN+rVV10": 0.41, "rev-vdW-DF2": 0.42, "PBE0-D3(BJ)": 0.4, "r²SCAN": 0.39}, "the_step_across_that_top_in_r²SCAN+rVV10": {"gas's_move_Å": 2.2, "film's_largest_move_Å": 0.3, "top_above_the_minima_on_its_two_sides,_at_the_relaxations'_settings_eV": [0.0, 0.13]}}, "cell 5": {"search": "The potential tried 72 windows and relaxed 63 hops among 46 sites, in 49,172 force calls. The path repeats after 11.6 Å. DFT was run at 3 of its 4 tops, and at 11 of rival paths.", "highest_top": {"energy_above_the_free_gas_eV": {"r²SCAN+rVV10": 0.78, "rev-vdW-DF2": 0.87, "PBE0-D3(BJ)": 0.82, "r²SCAN": 0.97}, "r²SCAN+rVV10": {"it_is": "a converged saddle", "zero-point_energy_above_the_free_gas's_eV": 0.1, "gas's_wavenumbers_per_cm": [210, 310, 330, 520, 730, 1600, 3430, 3800], "gas's_bonds_Å": [0.967, 0.98], "nearest_contacts_Å": "H···N 1.76, H···H 1.83, O···H 2.02, H···H 2.10, H···H 2.11, H···H 2.28", "gas's_Bader_charge": -0.05, "from_its_centre_to_the_untouched_film's_nearest_atom_Å": 1.24, "film's_largest_move_Å": "H 1.97", "film's_strain_energy_eV": 0.82, "film's_bonds_changed": "none", "gas's_atoms_from_its_centre_Å": "O -0.03 0.03 0.05; H 0.03 0.42 -0.83; H 0.41 -0.85 0.00", "film's_atoms_within_4_Å_of_that_centre": "H -2.01 0.39 0.20; H 2.11 0.63 -0.75; H -0.56 -2.21 0.74; H 1.24 2.10 0.24; N 0.21 -2.59 0.20; H 2.51 -0.79 0.24; C 2.65 -0.31 -0.74; C -2.41 1.36 -0.10; C 0.62 2.86 0.70; H -1.47 -0.48 -2.60; Si -1.29 2.74 0.46; H 0.98 1.37 -2.67; H -2.41 -1.79 -1.31; H -1.70 1.48 2.48; Si -0.28 -3.07 -1.44; H -1.12 1.18 -3.05; H 0.90 0.51 3.34; C -1.93 0.45 -2.95; Si 2.43 -1.44 -2.22; H 2.20 -1.69 2.32; H -3.26 1.54 0.57; N 0.99 -2.49 -2.57; C -1.45 2.53 2.35; Si 0.41 2.80 2.54; H 3.72 -0.08 -0.84; Si -3.16 1.24 -1.79; H 2.34 1.35 2.79; C -2.14 -2.80 -1.66; C 1.44 1.46 3.40; Si 1.32 -3.61 1.10"}}, "barrier_to_diffusion_eV": {"r²SCAN+rVV10": 1.51, "rev-vdW-DF2": 1.57, "PBE0-D3(BJ)": 1.5, "r²SCAN": 1.53}, "the_step_across_that_top_in_r²SCAN+rVV10": {"gas's_move_Å": 3.8, "film's_largest_move_Å": 1.8, "smallest_ring_found_that_the_gas_passes_through": "our search found none, but can miss a large one", "top_above_the_minima_on_its_two_sides,_at_the_relaxations'_settings_eV": [1.35, 0.2]}}}, "notes_on_the_results": {"doubts": ["The gas broke up or bonded to the film in 28 of the learned potential's 972 relaxations to a site. Those runs are left out. Many starts force it into tight places, so that share isn't a likelihood. Such a reaction could hold it more tightly, or carry it through in another form. A path also has to go round any hop in which it reacts, which can make the barrier far higher."]}, "run_times": ["r²SCAN+rVV10 relaxation and vibrations of the free gas, in VASP (3 atoms): 507 s on 16 vCPUs (Intel Xeon).", "single points in r²SCAN+rVV10, then rev-vdW-DF2, then r²SCAN, then PBE0-D3(BJ), in VASP, 16 runs (3 to 143 atoms): 158 to 1,268 s each on 16 vCPUs (AMD EPYC, Intel Xeon).", "r²SCAN+rVV10 relaxation of the film alone, in VASP, 7 runs (140 atoms): 214 to 451 s each on 16 vCPUs (AMD EPYC, Intel Xeon).", "the search for sites and paths with the learned potential PET-MAD-S 1.6, 5 runs (143 atoms): 2,948 to 10,024 s each on 16 vCPUs (AMD EPYC, Intel Xeon).", "r²SCAN+rVV10 relaxation of the gas at a site, in VASP, 20 runs (143 atoms): 174 to 515 s each on 16 vCPUs (AMD EPYC, Intel Xeon).", "r²SCAN+rVV10 search for the saddle at a top, in VASP, 28 runs (143 atoms): 330 to 1,139 s each on 16 vCPUs (AMD EPYC, Intel Xeon).", "r²SCAN+rVV10 relaxations from both sides of the highest top, in VASP, 5 runs (143 atoms): 893 to 1,927 s each on 16 vCPUs (AMD EPYC).", "single points in r²SCAN+rVV10, in VASP, 10 runs (140 atoms): 208 to 314 s each on 16 vCPUs (AMD EPYC, Intel Xeon).", "r²SCAN+rVV10 vibrations of the gas in the held film, in VASP, 10 runs (143 atoms): 692 to 1,340 s each on 16 vCPUs (AMD EPYC, Intel Xeon)."]}